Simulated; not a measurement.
{"formula": "Ca5Au", "space_group": "Pnma", "property": "relaxed structure and formation energy", "method": {"name": "r²SCAN", "program": "dft", "known_error": "On alloys and other crystals with few anions or none in our tests, it missed measured formation enthalpies by 0.05 eV per atom and volumes by 1.5% on average. Its competing phases and elements may have used any of our builds. Put on one zero, their energies agreed within 0.13 meV per atom in nine of ten, but about one magnetic run in fifty ended in another state."}, "notes": ["A learned potential took the relaxation's first steps, and DFT finished it. No distortion of lower symmetry was looked for, except any that an order of spins or orbitals brings, so the crystal may be unstable against one.", "The values with spin–orbit coupling rest on a further run, with no atom moved. All the others leave it out.", "The hull is built from a list of measured and predicted phases of these elements, in the same method. Most of those were relaxed by a learned potential and then loosely by DFT, which in a few left the potential's cell as it was.", "In our tests the cohesive energies of 22 transition metals missed by 0.4 eV per atom on average, and a compound carries its elements' errors in proportion.", "The states at the Fermi level are averaged over about 0.1 eV.", "A label such as Ca1 counts that element's sites, in the structure's order.", "The formation energy is relative to fcc Ca and fcc Au.", "Our list of phases has no other structure of this formula, so none was compared."], "structure": {"cell": {"a": 7.729, "b": 16.552, "c": 6.878}, "sites": [["Ca", "4c", 0.1, 0.25, 0.1512], ["Ca", "8d", 0.0392, 0.6411, 0.3292], ["Ca", "8d", 0.1849, 0.5599, 0.8457], ["Au", "4c", 0.2596, 0.25, 0.5464]], "relaxed_in": "r²SCAN", "before_relaxation": {"source": "a guess, made by putting other elements into another crystal's structure, and relaxing or resizing it with learned potentials", "space_group": "Pnma", "cell": {"a": 7.727, "b": 16.462, "c": 6.901}, "sites": [["Ca", "4c", 0.1, 0.25, 0.1508], ["Ca", "8d", 0.0413, 0.6412, 0.3284], ["Ca", "8d", 0.188, 0.5594, 0.8462], ["Au", "4c", 0.2575, 0.25, 0.5459]]}}, "values": {"formation_energy_eV_per_atom": -0.332, "energy_above_hull_meV_per_atom": 2, "cohesive_energy_eV_per_atom": 2.64, "band_gap_eV": 0.0, "states_at_fermi_level_per_eV_per_atom": 0.99, "unenhanced_sommerfeld_coefficient_mJ_per_K2_per_mol_of_atoms": 2.33, "density_g_per_cm3": 3.0, "volume_Å3_per_atom": 36.66, "magnetic_order": "none", "formation_energy_with_spin_orbit_eV_per_atom": -0.341, "band_gap_with_spin_orbit_eV": 0.0, "states_at_fermi_level_with_spin_orbit_per_eV_per_atom": 0.98, "dimensions_of_bonding": 3, "is_polar": false, "nearest_neighbours_Å": {"Ca–Au": 2.96}, "neighbours": {"Ca1": "2 Au at 2.96 and 2.99 Å (142° apart) and 12 Ca at 3.80 to 4.14 Å", "Ca2": "2 Au at 3.05 and 3.07 Å (102° apart) and 10 Ca at 3.61 to 4.02 Å", "Ca3": "1 Au at 3.46 Å and 12 Ca at 3.76 to 4.10 Å", "Au": "8 Ca (6 at 2.96 to 3.07 and 2 at 3.46 Å)"}, "lowest_mixture_of_other_formulas": [{"formula": "Ca5Au2", "space_group": "C2/c", "share_of_atoms": 0.583, "formation_energy_eV_per_atom": -0.573, "structure_is_from": "the Materials Project"}, {"formula": "Ca", "share_of_atoms": 0.417}], "energy_above_that_mixture_meV_per_atom": 2}, "notes_on_the_results": {"notes": ["The relaxed crystal is itself among the listed phases, one built by analogy with a form of Ca₅Ni.", "No lower state came from starting with parallel or opposed spins. The relaxation ended with a net 0.49 μB in its cell of 24 atoms, which counts as only a trace, so the final run had no spin."]}, "run_times": {"relaxation_and_ground_state": ["The learned potential PET-MAD, first guess at the structure, which DFT may not use (24 atoms): 11 s on 4 vCPUs (Intel Xeon).", "r²SCAN single point (24 atoms, 12 k-points, spin-polarised): 4.8 min on 4 vCPUs (Intel Xeon).", "r²SCAN single point, 12 runs (light settings): from 12 s (24 atoms, 48 k-points) to 6.0 min (48 atoms, 24 k-points, spin-polarised) on 16 vCPUs, summing to 20 min.", "r²SCAN relaxation, 3 runs (24 atoms): from 37 s (147 k-points, 3 steps) to 3.1 min (48 k-points, spin-polarised, 5 steps) on 16 vCPUs (AMD EPYC), summing to 6.6 min.", "r²SCAN single point with band energies (24 atoms, 60 k-points, bands at 86 k-points): 78 s on 16 vCPUs (Intel Xeon).", "r²SCAN single point with density of states (24 atoms, 30 k-points, 240-point k-mesh for the density of states): 41 s on 16 vCPUs (AMD EPYC).", "r²SCAN+SOC single point with density of states (24 atoms, 30 k-points, 240-point k-mesh for the density of states): 2.0 min on 16 vCPUs (Intel Xeon).", "Together these used 8.6 vCPU-hours."]}}